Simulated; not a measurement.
{"formula": "MoNiP2", "space_group": "P6_3/mmc", "property": "orbital make-up of the electronic states", "method": {"name": "r²SCAN, with Löwdin's projections of the states", "program": "our DFT code", "known_error": "In our tests on 61 crystals, our DFT code and VASP agreed within 0.05 eV on a centre and 1 point on a share nine times in ten, but another choice of orbitals often changes a share by 10 to 60% of itself, and typically moves a centre by 0.1 eV, or by 0.3 for an early metal's d and 0.7 for a metal's p."}, "notes": ["Our DFT code projects the states on free atoms' orbitals, made orthogonal by Löwdin's method, and our own script averages over energy, so counts and shares are approximate.", "A shell's centre is the mean energy of the middle 80% of its filled states, over all its element's atoms, and its marks are the means around their 10% and 90% points. Its count includes its share of the bonds, so a formally empty shell has one too.", "Energies are from the Fermi level, and states are counted down to −12 eV, or −17 for Mo 4d and P 3p. A shell may have gaps between its marks, so its centre is a mean and needn't be a level. Weight in a distant band can pull a mark far out, and the centre too.", "Densities of states are of both spins, and are converged to about 5%, except beside narrow peaks and in dips. Those at the Fermi level are averaged over about 0.1 eV, so beside a steep edge they take in its tail.", "The rest of the states lies in shells that aren't named, such as most elements' outer s, or in no orbital, as between the atoms. Most metals' empty p shells aren't projected on, so their neighbours' counts and shares take in part of that weight."], "values": {"filled_shells": {"Mo 4d": {"electrons_per_atom": 5.4, "centre_eV": -3.59, "lower_mark_eV": -8.2, "upper_mark_eV": -1.2}, "Ni 3d": {"electrons_per_atom": 8.8, "centre_eV": -3.15, "lower_mark_eV": -5.3, "upper_mark_eV": -1.5}, "P 3p": {"electrons_per_atom": 3.6, "centre_eV": -4.99, "lower_mark_eV": -7.5, "upper_mark_eV": -1.9}}, "states_at_the_fermi_level_per_eV_per_atom": 0.26, "mean_states_per_eV_per_atom_in_ranges_from_the_fermi_level": {"−1.5 to 0 eV": 0.35, "−0.3 to 0 eV": 0.22, "0 to 0.3 eV": 0.31, "0 to 1.5 eV": 0.49}, "shares_at_the_fermi_level_percent": {"Mo 4d": 37, "Ni 3d": 29, "P 3p": 24, "the rest": 11}, "states_at_the_fermi_level_per_eV_per_atom_of_its_element": {"Mo 4d": 0.38, "Ni 3d": 0.3, "P 3p": 0.12}}, "structure": {"cell": {"a": 3.333, "c": 11.124}, "sites": [["Mo", "2b", 0, 0, 0.25], ["Ni", "2a", 0, 0, 0], ["P", "4f", "1/3", "2/3", 0.1121]], "relaxed_in": "r²SCAN", "starting_structure": "a calculated one from the Materials Project"}, "ground_state": {"method": "r²SCAN", "program": "our DFT code", "energy_above_hull_meV_per_atom": 0, "magnetic_order": "none"}, "notes_on_the_results": {"notes": ["Within 1.5 eV of the Fermi level the density of states, per eV and atom and averaged over about 0.1 eV, is highest (0.89) at +1.45 eV. Within 1.5 eV of the Fermi level it is lowest (0.21) at −0.20 eV."]}, "run_times": {"this_property": ["Our DFT code, r²SCAN single point with density of states (8 atoms, 576 k-points, 3,174-point k-mesh for the density of states): 20 s on 4 vCPUs (AMD EPYC)."]}}